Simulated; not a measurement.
{"formula": "Rb4ScNp3S8", "space_group": "R-3m", "property": "Mössbauer parameters", "of": {"nucleus": "237Np"}, "method": {"name": "r²SCAN+rVV10", "program": "dft", "known_error": "In our tests its isomer shifts missed 6 measured ones by 6 mm/s on average, of a range of 92."}, "notes": ["The parameters are for atoms at rest. They are calculated with harder PAW data than usual. Velocities are for the γ ray of 59.54 keV. The coupling is eQVzz, for the ground level's tabulated quadrupole moment Q of +3886 mb (Stone, IAEA, INDC(NDS)-0833, 2021).", "The isomer shift is against NpAl₂, from the density at the nucleus by a straight line that is fitted to the measured shifts of 6 sites. So few sites, of which only one is in a metal, make the known error itself unsure. The one of Np(VI) was missed by 16 mm/s when it was left out of the fit. We haven't compared this nucleus's calculated couplings with measured ones.", "Spin–orbit coupling is left out, which can move the gradients at and beside Np. In our tests it moved some heavy elements' by next to nothing, and Bi's in Bi₂Se₃ by over half.", "The gradients are those of the magnetic state, whose order, uneven filling of the orbitals or slight distortion can give a site a gradient or an asymmetry that the structure's symmetry forbids.", "The remaining notes are on the crystal's structure and ground state.", "A partly filled 5f shell has several states in r²SCAN, and a calculation can end in one that is up to 0.1 eV per atom above the lowest, with another gap and another ranking of the magnetic orders.", "The ground state's moments on neptunium are the spins alone, without the orbital moments that spin–orbit coupling brings. The real moments on neptunium, and their order, may be quite different, or they may vanish.", "r²SCAN puts the filled 5f levels of neptunium too high and the empty ones too low, so the real gap may be much wider than r²SCAN's.", "The ground state's two gaps alone don't show whether spin–orbit coupling has inverted the bands.", "With spin–orbit coupling a gap in r²SCAN+rVV10 is usually too narrow, unless the bands are inverted, so it needn't be nearer the real one than the gap without.", "r²SCAN+rVV10 can choose the wrong magnetic order, or give one to a crystal that really has none."], "caution": "The crystal's structure or ground state is in some doubt; see the notes after the results.", "values": {"sites": {"Np": {"isomer_shift_mm_per_s": 21, "quadrupole_coupling_mm_per_s": null}}}, "structure": {"cell": {"a": 8.183, "c": 22.739}, "sites": [["Rb", "3a", 0, 0, 0], ["Rb", "9e", 0.5, 0, 0], ["Sc", "3b", 0, 0, 0.5], ["Np", "9d", 0.5, 0, 0.5], ["S", "6c", 0, 0, 0.2328], ["S", "18h", 0.1583, 0.8417, 0.5637]], "relaxed_in": "r²SCAN+rVV10", "starting_structure": "a calculated one from the Alexandria database"}, "ground_state": {"method": "r²SCAN+rVV10", "program": "dft", "energy_above_hull_meV_per_atom": 12, "magnetic_order": "ferromagnetic", "kind_of_order_is_decided_in_this_method": false}, "notes_on_the_results": {"notes": ["At Np the calculation gives a quadrupole coupling eQVzz of +40.11 mm/s, from Vzz = +20.5 at 72° to its shortest bond (to S) and η = 0.20, with Vzz in 10²¹ V/m².", "No quadrupole coupling is given as a value, since the f shell may be partly filled, and this calculation can't be relied on for which of its orbitals are filled.", "No hyperfine field is given, since at Np it usually comes mostly from the 5f electrons' orbital moment, which needs spin–orbit coupling.", "The remaining notes are on the crystal's structure and ground state.", "The magnetic order is undecided, since the lowest states are too close to rank with confidence.", "The gap depends on the order: in r²SCAN+rVV10 and on the same k-points, another state, with opposed spins and no net moment, has a gap that is 0.12 eV wider."]}, "run_times": {"this_property": ["r²SCAN+rVV10 single point with electric field gradients (16 atoms, 98 k-points, spin-polarised, 800 eV cutoff): 15 min on 16 vCPUs (Intel Xeon)."]}}